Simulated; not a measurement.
{"formula": "Tl2SnClF5", "space_group": "I4mm", "property": "refractive index and optical absorption", "method": {"name": "r²SCAN+rVV10 by independent particles, moved to HSE06's gap, without excitons, local fields, phonons or spin–orbit coupling", "program": "dft", "known_error": "In our tests on 54 crystals with direct gaps over 1.2 eV, it missed the refractive index measured below the gap by 3% on average, while Abbe numbers were about a quarter too high, and absorption near the edge was often only half the measured."}, "notes": ["If p, d or f levels of Tl form a band edge, spin–orbit coupling mixes them, which can brighten a weak or forbidden transition, though not one that parity forbids, and can shrink the spread between polarisations.", "The onsets share the error of HSE06's gap. In our tests on ten halides of Tl or Pb, HSE06 without spin–orbit coupling missed the measured gap by 0.3 eV on average, either way.", "In our tests on five halides of Tl or Pb, HSE06's gap with the coupling was 0.4 to 1.0 eV narrower than the measured one.", "Coordinates of k are in the reciprocal axes of the conventional cell.", "The remaining notes are on the crystal's structure and ground state.", "Without spin–orbit coupling, the gap in r²SCAN+rVV10 of a halide of Tl or Pb is typically about 10% too narrow.", "With spin–orbit coupling a gap in r²SCAN+rVV10 is usually too narrow, so it needn't be nearer the real one than the gap without."], "caution": "Some of these results are doubtful; see the notes after them.", "values": {"refractive_index_at_long_wavelengths": 1.77, "electronic_permittivity": 3.14, "refractive_index_at_589_nm": 1.81, "refractive_index_at_589_nm_by_polarisation": {"across c": 1.81, "along c": 1.8}, "birefringence_at_long_wavelengths": 0.002, "birefringence_at_589_nm": 0.002, "abbe_number": 34, "onset_of_direct_absorption_at_1_per_μm_eV": 5.26, "onset_above_band_gap_eV": 0.34, "onset_of_direct_absorption_at_10_per_μm_eV": 5.51, "direct_absorption_at_589_nm_per_μm": 0, "efficiency_of_an_ideal_solar_cell_0.5_μm_thick_by_direct_absorption_percent": 0.0}, "structure": {"cell": {"a": 6.462, "c": 8.181}, "sites": [["Tl", "4b", 0, 0.5, 0], ["Sn", "2a", 0, 0, 0.2463], ["Cl", "2a", 0, 0, 0.9527], ["F", "2a", 0, 0, 0.4858], ["F", "8c", 0.2166, 0.2166, 0.2466]], "relaxed_in": "r²SCAN+rVV10", "starting_structure": "a calculated one from the Alexandria database"}, "ground_state": {"method": "r²SCAN+rVV10", "program": "dft", "energy_above_hull_meV_per_atom": 46, "magnetic_order": "none"}, "notes_on_the_results": {"notes": ["Every transition is moved up by 0.71 eV, which makes the least direct gap 5.16 eV, as in HSE06. The band gap in HSE06 is 4.92 eV, and without phonons nothing is absorbed between the two.", "The transition across r²SCAN+rVV10's least direct gap, at the zone-boundary point k = (0.5, 0.5, 0), is weak: its Kane energy 2|p|²/m is 0.30 eV, as a mean over polarisations (0.45 across c and 0.00 along c). The first transition at that point whose mean Kane energy is 1 eV or more lies 0.11 eV higher.", "Some polarisation reaches 1 per μm at 5.25 eV, and at 5.45 eV all of them do, a spread of 0.20 eV. By axis, it is first reached at 5.25 eV across c and 5.45 eV along c.", "Up to 12 eV, the mean ε₂, smoothed by 0.1 eV, has peaks of 6.0 at 7.2 eV, 4.9 at 8.5 eV and 2.6 at 11.4 eV.", "Spin–orbit coupling, which is left out, narrows the least direct gap by 0.18 eV, and may move the onsets by as much.", "The remaining notes are on the crystal's structure and ground state.", "The crystal's strongest bonds, judged by their lengths, formed layers before its relaxation, and now form a three-dimensional network."]}, "run_times": {"this_property": ["HSE06 single point with band energies (9 atoms, 3×3×3 k-mesh, bands at 5 k-points): 9 s on 16 vCPUs (AMD EPYC).", "r²SCAN+rVV10 single point with independent-particle optics (9 atoms, 5×5×5 k-mesh, 75 bands, k·p interpolation between the k-points): 37 s on 4 vCPUs (Intel Xeon).", "r²SCAN+rVV10 single point with independent-particle optics (9 atoms, 5×5×5 k-mesh, 1 k-point for the optics, 19 empty bands): 29 s on 4 vCPUs (Intel Xeon).", "Together these used 6.8 vCPU-minutes."]}}